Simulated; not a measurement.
{"formula": "SrPdF6", "space_group": "R-3", "property": "Seebeck coefficient against doping and temperature", "of": {"carriers": "holes"}, "method": {"name": "Boltzmann equation at a constant relaxation time, on HSE06's bands with spin–orbit coupling, as our own script fitted them to its levels and r²SCAN's", "program": "The DFT code and BoltzTraP2 26.3.1", "known_error": "In our only tests with gaps over 1 eV in r²SCAN, on three oxides and TiCoSb, whose gaps reach 2.2 eV, it fell short of all 14 measured coefficients, typically by a third."}, "notes": ["BoltzTraP2 interpolated the bands from 60 k-points that symmetry leaves distinct, and misses further points near the edges by about 1 meV.", "Each mass is that of one parabolic band with as many holes and the same conductivity or Seebeck coefficient.", "The values without an axis are for grains of all orientations side by side.", "While one sign of carrier conducts, the coefficient depends on how the relaxation time changes with energy, and not on its length. The second set of values has scattering in proportion to the density of states, which in doped crystals missed measurements by more, nearly always falling short, and sometimes had the wrong sign.", "Doping only moves the Fermi level in the static crystal's bands, which is crude at 10²¹ per cm³. Phonon drag and polarons are left out, and whether the crystal can be so doped or so heated isn't calculated.", "The remaining notes are on the crystal's structure and ground state.", "In our tests on compounds of Rh, Ir, Pd, Pt or Au with oxygen or a halogen, the gap in r²SCAN was typically 30 to 50% narrower than HSE06's, which may itself be too wide."], "caution": "Some of these results are doubtful; see the notes after them.", "structure": {"cell": {"a": 5.281, "c": 15.099}, "sites": [["Sr", "3a", 0, 0, 0], ["Pd", "3b", 0, 0, 0.5], ["F", "18f", 0.0352, 0.3088, 0.4254]], "relaxed_in": "r²SCAN", "starting_structure": "a calculated one, made by putting other elements into a structure from the Materials Project or the Crystallography Open Database and relaxing it with the learned potential PET-OMat"}, "values": {"net_doping_per_cm3": [1e+18, 1e+19, 1e+20, 1e+21], "seebeck_coefficient_microvolt_per_K": {"300 K": [809, 611, 413, 216], "600 K": [853, 655, 456, 257], "900 K": [880, 682, 483, 284]}, "seebeck_coefficient_with_scattering_by_density_of_states_microvolt_per_K": {"300 K": [781, 583, 386, 202], "600 K": [876, 678, 480, 284], "900 K": [899, 701, 502, 303]}, "seebeck_coefficient_by_axis_microvolt_per_K": {"a": {"300 K": [811, 613, 414, 217], "600 K": [852, 654, 455, 255], "900 K": [878, 680, 482, 282]}, "c": {"300 K": [805, 607, 409, 213], "600 K": [856, 657, 459, 260], "900 K": [884, 686, 487, 288]}}, "conductivity_over_relaxation_time_1e18_per_ohm_m_s": {"300 K": [0.0025, 0.025, 0.25, 2.3], "600 K": [0.0015, 0.015, 0.15, 1.4], "900 K": [0.0011, 0.011, 0.11, 1.1]}, "conductivity_over_relaxation_time_by_axis_1e18_per_ohm_m_s": {"a": {"300 K": [0.0026, 0.026, 0.26, 2.4], "600 K": [0.0016, 0.016, 0.16, 1.5], "900 K": [0.0012, 0.012, 0.12, 1.1]}, "c": {"300 K": [0.0023, 0.023, 0.23, 2.1], "600 K": [0.0014, 0.014, 0.14, 1.3], "900 K": [0.0011, 0.011, 0.11, 1.0]}}, "fermi_level_below_the_valence_band_top_eV": {"300 K": [-0.19, -0.14, -0.08, -0.01], "600 K": [-0.44, -0.32, -0.2, -0.08], "900 K": [-0.69, -0.51, -0.33, -0.15]}, "conductivity_mass_in_electron_masses": {"300 K": [11, 11, 11, 12], "600 K": [19, 19, 19, 20], "900 K": [25, 25, 25, 26]}, "seebeck_mass_in_electron_masses": {"300 K": [12, 12, 12, 11], "600 K": [8.1, 8.1, 8.1, 7.7], "900 K": [6.7, 6.7, 6.6, 6.4]}, "highest_power_factor_over_relaxation_time_1e10_W_per_m_K2_s": {"300 K": 11, "600 K": 9.4, "900 K": 8.8}, "doping_at_that_power_factor_per_cm3": {"300 K": 1e+21, "600 K": 1e+21, "900 K": 1e+21}, "seebeck_coefficient_at_that_power_factor_microvolt_per_K": {"300 K": 216, "600 K": 257, "900 K": 284}, "gap_of_these_bands_eV": 4.5}, "ground_state": {"method": "r²SCAN", "program": "dft", "energy_above_hull_meV_per_atom": 37, "magnetic_order": "none"}, "notes_on_the_results": {"notes": ["The holes are so heavy that they may hop rather than move in bands, which the calculation assumes.", "The bands are r²SCAN's, corrected by a fit to HSE06's own levels at 51 k-points. Near the edges the fit misses a point that is left out of it by about 2 meV, on average.", "The bands have a gap of 4.50 eV, against a gap of 2.71 eV in r²SCAN with spin–orbit coupling.", "Within 0.3 eV of their top, the valence bands have maxima at the zone-boundary point k = (0.5, 0, 0.5) (3 valleys) and at a point near k = (0.42, 0.01, 1.19) (6 valleys, 0.21 eV lower). Here k is in the reciprocal axes of the conventional cell. Valleys with a barrier of under 15 meV between them count as one.", "The highest power factor is sought among the dopings of 10¹⁷ to 10²¹ per cm³ that give the coefficient the carriers' own sign, and leave the Fermi level within 0.5 eV of the gap. At 300, 600 and 900 K it is still rising at one of those limits.", "The remaining notes are on the crystal's structure and ground state.", "The crystal lies 37 meV per atom above another structure of this formula, one built by analogy with a form of BaIrF₆, in space group R-3 too but with its atoms arranged differently."]}, "run_times": {"this_property": ["r²SCAN+SOC single point with band energies, 2 runs (8 atoms, 98 k-points): 7 s (bands at 60 k-points) and 10 s (bands at 40 k-points) on 16 vCPUs.", "r²SCAN+SOC single point with band energies (8 atoms, 98 k-points, bands at 10 k-points): 21 s on 4 vCPUs (Intel Xeon).", "Gaussian-process model of a hybrid's correction to the bands, 3 runs: 1 to 2 s each on 4 vCPUs (AMD EPYC), summing to 4 s.", "HSE06+SOC single point with band energies, 2 runs (8 atoms, 50 k-points, light settings): 63 s (bands at 18 k-points) and 2.2 min (bands at 23 k-points) on 16 vCPUs (Intel Xeon).", "BoltzTraP2, band interpolation and Boltzmann transport (8 atoms, 5 bands, 60 irreducible k-points): 6 s on 4 vCPUs (AMD EPYC).", "BoltzTraP2, band interpolation and search for valleys (8 atoms, 5 bands, 60 irreducible k-points): 3 s on 4 vCPUs (AMD EPYC).", "Together these used 59 vCPU-minutes."]}}